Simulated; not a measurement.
{"material": "amorphous Ta₀.₉Al₀.₁O₂.₀₆N₀.₂₃ on GaN", "family": "amorphous insulators on GaN and silicon carbide", "design": {"channel": "GaN", "host": "Ta", "guest": "Al", "share": 0.1, "nitrogen": 0.1}, "what": "one periodic stack of amorphous Ta₀.₉Al₀.₁O₂.₀₆N₀.₂₃ and GaN(0001), with two interfaces", "formula": "Al3Ga120Ta29H18N128O74", "method": "Quenched from the melt with the learned potential PET-MAD, and partly relaxed in r²SCAN with the channel's inner planes held. The barriers use this stack's line-up, HSE06 edges for the channel, and dielectric-dependent PBE0 edges for the vibrating glass. The channel is two mirrored halves, whose backs are capped with hydrogen and face each other across a gap.", "check_against_measurements": {"summary": "Barriers for holes were compared with 18 photoemission values from three groups, mostly of simple oxides on GaN. A change of insulator within one group's values was 0.63 eV off, against 1.03 eV for predicting no change, but among the metal oxides alone it was hardly better than predicting no change. Barriers for electrons failed the same check (1.6 eV off, no better than no change), and oxynitrides, the interface's own dipole and the other properties are unchecked.", "properties": {"barrier for holes": {"bar": "missed, with an error in a change of 0.63 eV, where 0.5 was allowed and predicting no change gives 1.03", "least_change_taken_as_resolved": "0.65 eV"}}, "failed": {"barrier for electrons": "an error in a change of 1.63 eV, against a bar of 0.50 and 1.60 for predicting no change"}}, "known_limit": "Against 12 measured cases on GaN and SiC, ten of this method's conduction edges were within about 0.8 eV, as often high as low. MgO's was about 3 eV too low, and that of an oxide of Al and Ti 1.5 eV too high. So a change in the barrier for electrons between insulators was no better than predicting none.", "caveats": ["By our own rule, a cell is partly crystallised if its cations' strongest Bragg peak is over half a perfect crystal's. Glassy ones have 0.15 to 0.4 of it, and some lie between.", "The hybrid's gaps of these glasses can miss those of real films by about 2 eV either way. Silica's is 9.9 eV against a measured 8.9 (Afanas'ev and Stesmans, 2000), and MgO's barriers on GaN are 2.3 eV for holes and 0.1 for electrons, against a measured 1.2 and 2.8 (Supardan and colleagues, 2019)."], "against_photoemission": "This very pair wasn't compared. In the check's Ta₂O₅ on GaN, the insulator's conduction edge over the channel's valence edge is 0.78 eV above one group's measured value, and the barrier for holes is 0.44 eV above one group's measured value. Nitrogen moves the valence edge, and this design may miss by another amount.", "quench_ps": 13.8, "partly_crystallised": false, "strongest_bragg_peak_of_the_cations": 0.305, "barriers_ev": {"electrons": 1.308, "holes": 0.498}, "r2scan_gap_at_one_k_point_ev": 1.85, "largest_force_left_ev_angstrom": 0.252, "structure_from_learned_potential": {"lattice_angstrom": [[9.567, 5.524, 0.0], [-9.567, 5.524, 0.0], [0.0, 0.0, 46.407]], "sites_fractional": [["Ga", 0.996, 0.4905, 0.6052], ["Ga", 0.1665, 0.8334, 0.5978], ["Ga", 0.0038, 0.9975, 0.6014], ["Ga", 0.1634, 0.3209, 0.6074], ["Ga", 0.3312, 0.664, 0.6069], ["Ga", 0.335, 0.1744, 0.6025], ["Ga", 0.5046, 0.4987, 0.6081], ["Ga", 0.6659, 0.8295, 0.6016], ["Ga", 0.5064, 0.9966, 0.6086], ["Ga", 0.6617, 0.3256, 0.6046], ["Ga", 0.8327, 0.668, 0.6039], ["Ga", 0.8298, 0.1596, 0.6006], ["N", 0.1632, 0.662, 0.5919], ["N", 0.3379, 0.0017, 0.5932], ["N", 0.1662, 0.1668, 0.5882], ["N", 0.3314, 0.4949, 0.5948], ["N", 0.4944, 0.8286, 0.5912], ["N", 0.5046, 0.3379, 0.59], ["N", 0.6646, 0.6627, 0.5898], ["N", 0.8356, 0.9955, 0.5893], ["N", 0.6631, 0.1607, 0.5899], ["N", 0.8314, 0.4965, 0.5928], ["N", 0.9996, 0.828, 0.5884], ["N", 0.0014, 0.3281, 0.5904], ["Ga", 0.1664, 0.6641, 0.5484], ["Ga", 0.3365, 0.0024, 0.5488], ["Ga", 0.1666, 0.168, 0.5475], ["Ga", 0.3334, 0.4984, 0.5505], ["Ga", 0.4985, 0.833, 0.5491], ["Ga", 0.5015, 0.3356, 0.5486], ["Ga", 0.6656, 0.6652, 0.5484], ["Ga", 0.8337, 0.9993, 0.5475], ["Ga", 0.6654, 0.1658, 0.5483], ["Ga", 0.8328, 0.4992, 0.5494], ["Ga", 0.9985, 0.8325, 0.5469], ["Ga", 0.0014, 0.3327, 0.5486], ["N", 0.0, 0.5, 0.5348], ["N", 0.1667, 0.8333, 0.5348], ["N", 0.0, 0.0, 0.5348], ["N", 0.1667, 0.3333, 0.5348], ["N", 0.3333, 0.6667, 0.5348], ["N", 0.3333, 0.1667, 0.5348], ["N", 0.5, 0.5, 0.5348], ["N", 0.6667, 0.8333, 0.5348], ["N", 0.5, 0.0, 0.5348], ["N", 0.6667, 0.3333, 0.5348], ["N", 0.8333, 0.6667, 0.5348], ["N", 0.8333, 0.1667, 0.5348], ["Ga", 0.0, 0.5, 0.4927], ["Ga", 0.1667, 0.8333, 0.4927], ["Ga", 0.0, 0.0, 0.4927], ["Ga", 0.1667, 0.3333, 0.4927], ["Ga", 0.3333, 0.6667, 0.4927], ["Ga", 0.3333, 0.1667, 0.4927], ["Ga", 0.5, 0.5, 0.4927], ["Ga", 0.6667, 0.8333, 0.4927], ["Ga", 0.5, 0.0, 0.4927], ["Ga", 0.6667, 0.3333, 0.4927], ["Ga", 0.8333, 0.6667, 0.4927], ["Ga", 0.8333, 0.1667, 0.4927], ["N", 0.1667, 0.6667, 0.4789], ["N", 0.3333, 1.0, 0.4789], ["N", 0.1667, 0.1667, 0.4789], ["N", 0.3333, 0.5, 0.4789], ["N", 0.5, 0.8333, 0.4789], ["N", 0.5, 0.3333, 0.4789], ["N", 0.6667, 0.6667, 0.4789], ["N", 0.8333, 1.0, 0.4789], ["N", 0.6667, 0.1667, 0.4789], ["N", 0.8333, 0.5, 0.4789], ["N", 0.0, 0.8333, 0.4789], ["N", 1.0, 0.3333, 0.4789], ["Ga", 0.1667, 0.6667, 0.4367], ["Ga", 0.3333, 1.0, 0.4367], ["Ga", 0.1667, 0.1667, 0.4367], ["Ga", 0.3333, 0.5, 0.4367], ["Ga", 0.5, 0.8333, 0.4367], ["Ga", 0.5, 0.3333, 0.4367], ["Ga", 0.6667, 0.6667, 0.4367], ["Ga", 0.8333, 1.0, 0.4367], ["Ga", 0.6667, 0.1667, 0.4367], ["Ga", 0.8333, 0.5, 0.4367], ["Ga", 0.0, 0.8333, 0.4367], ["Ga", 1.0, 0.3333, 0.4367], ["N", 0.0, 0.5, 0.4229], ["N", 0.1667, 0.8333, 0.4229], ["N", 0.0, 0.0, 0.4229], ["N", 0.1667, 0.3333, 0.4229], ["N", 0.3333, 0.6667, 0.4229], ["N", 0.3333, 0.1667, 0.4229], ["N", 0.5, 0.5, 0.4229], ["N", 0.6667, 0.8333, 0.4229], ["N", 0.5, 0.0, 0.4229], ["N", 0.6667, 0.3333, 0.4229], ["N", 0.8333, 0.6667, 0.4229], ["N", 0.8333, 0.1667, 0.4229], ["Ga", 0.0, 0.5, 0.3807], ["Ga", 0.1667, 0.8333, 0.3807], ["Ga", 0.0, 0.0, 0.3807], ["Ga", 0.1667, 0.3333, 0.3807], ["Ga", 0.3333, 0.6667, 0.3807], ["Ga", 0.3333, 0.1667, 0.3807], ["Ga", 0.5, 0.5, 0.3807], ["Ga", 0.6667, 0.8333, 0.3807], ["Ga", 0.5, 0.0, 0.3807], ["Ga", 0.6667, 0.3333, 0.3807], ["Ga", 0.8333, 0.6667, 0.3807], ["Ga", 0.8333, 0.1667, 0.3807], ["N", 0.1667, 0.6667, 0.3669], ["N", 0.3333, 1.0, 0.3669], ["N", 0.1667, 0.1667, 0.3669], ["N", 0.3333, 0.5, 0.3669], ["N", 0.5, 0.8333, 0.3669], ["N", 0.5, 0.3333, 0.3669], ["N", 0.6667, 0.6667, 0.3669], ["N", 0.8333, 1.0, 0.3669], ["N", 0.6667, 0.1667, 0.3669], ["N", 0.8333, 0.5, 0.3669], ["N", 0.0, 0.8333, 0.3669], ["N", 1.0, 0.3333, 0.3669], ["H", 0.3333, 1.0, 0.345], ["H", 0.1667, 0.1667, 0.345], ["H", 0.3333, 0.5, 0.345], ["H", 0.5, 0.8333, 0.345], ["H", 0.6667, 0.6667, 0.345], ["H", 0.6667, 0.1667, 0.345], ["H", 0.8333, 0.5, 0.345], ["H", 0.0, 0.8333, 0.345], ["H", 1.0, 0.3333, 0.345], ["Ga", 0.9955, 0.5006, 0.0014], ["Ga", 0.166, 0.8415, 0.9975], ["Ga", 0.9933, 0.0064, 0.9986], ["Ga", 0.1637, 0.3352, 0.9997], ["Ga", 0.3297, 0.6686, 0.0], ["Ga", 0.3301, 0.1696, 0.0024], ["Ga", 0.4947, 0.5008, 0.0016], ["Ga", 0.6615, 0.833, 0.0019], ["Ga", 0.4927, 0.0042, 0.9994], ["Ga", 0.6624, 0.333, 0.001], ["Ga", 0.8292, 0.6687, 0.0006], ["Ga", 0.8244, 0.166, 0.9996], ["N", 0.1627, 0.6722, 0.013], ["N", 0.328, 0.0012, 0.0148], ["N", 0.1601, 0.1676, 0.0139], ["N", 0.3296, 0.5018, 0.0142], ["N", 0.4945, 0.8367, 0.013], ["N", 0.4986, 0.3363, 0.0147], ["N", 0.6628, 0.6668, 0.0147], ["N", 0.8288, 0.0014, 0.0144], ["N", 0.6599, 0.1678, 0.0145], ["N", 0.8294, 0.5013, 0.0138], ["N", 0.9963, 0.8384, 0.0115], ["N", 0.9939, 0.3318, 0.0138], ["Ga", 0.1665, 0.6683, 0.0554], ["Ga", 0.3328, 0.9995, 0.0561], ["Ga", 0.1652, 0.1665, 0.0559], ["Ga", 0.3327, 0.5001, 0.0561], ["Ga", 0.4991, 0.8341, 0.0557], ["Ga", 0.5003, 0.3336, 0.0565], ["Ga", 0.6664, 0.6666, 0.0564], ["Ga", 0.8336, 0.0007, 0.056], ["Ga", 0.6658, 0.1665, 0.0561], ["Ga", 0.8328, 0.4999, 0.0561], ["Ga", 0.0005, 0.8348, 0.0549], ["Ga", 0.9991, 0.3325, 0.0557], ["N", 0.0, 0.5, 0.0698], ["N", 0.1667, 0.8333, 0.0698], ["N", 0.0, 0.0, 0.0698], ["N", 0.1667, 0.3333, 0.0698], ["N", 0.3333, 0.6667, 0.0698], ["N", 0.3333, 0.1667, 0.0698], ["N", 0.5, 0.5, 0.0698], ["N", 0.6667, 0.8333, 0.0698], ["N", 0.5, 0.0, 0.0698], ["N", 0.6667, 0.3333, 0.0698], ["N", 0.8333, 0.6667, 0.0698], ["N", 0.8333, 0.1667, 0.0698], ["Ga", 0.0, 0.5, 0.1119], ["Ga", 0.1667, 0.8333, 0.1119], ["Ga", 0.0, 0.0, 0.1119], ["Ga", 0.1667, 0.3333, 0.1119], ["Ga", 0.3333, 0.6667, 0.1119], ["Ga", 0.3333, 0.1667, 0.1119], ["Ga", 0.5, 0.5, 0.1119], ["Ga", 0.6667, 0.8333, 0.1119], ["Ga", 0.5, 0.0, 0.1119], ["Ga", 0.6667, 0.3333, 0.1119], ["Ga", 0.8333, 0.6667, 0.1119], ["Ga", 0.8333, 0.1667, 0.1119], ["N", 0.1667, 0.6667, 0.1257], ["N", 0.3333, 1.0, 0.1257], ["N", 0.1667, 0.1667, 0.1257], ["N", 0.3333, 0.5, 0.1257], ["N", 0.5, 0.8333, 0.1257], ["N", 0.5, 0.3333, 0.1257], ["N", 0.6667, 0.6667, 0.1257], ["N", 0.8333, 1.0, 0.1257], ["N", 0.6667, 0.1667, 0.1257], ["N", 0.8333, 0.5, 0.1257], ["N", 0.0, 0.8333, 0.1257], ["N", 1.0, 0.3333, 0.1257], ["Ga", 0.1667, 0.6667, 0.1679], ["Ga", 0.3333, 1.0, 0.1679], ["Ga", 0.1667, 0.1667, 0.1679], ["Ga", 0.3333, 0.5, 0.1679], ["Ga", 0.5, 0.8333, 0.1679], ["Ga", 0.5, 0.3333, 0.1679], ["Ga", 0.6667, 0.6667, 0.1679], ["Ga", 0.8333, 1.0, 0.1679], ["Ga", 0.6667, 0.1667, 0.1679], ["Ga", 0.8333, 0.5, 0.1679], ["Ga", 0.0, 0.8333, 0.1679], ["Ga", 1.0, 0.3333, 0.1679], ["N", 0.0, 0.5, 0.1817], ["N", 0.1667, 0.8333, 0.1817], ["N", 0.0, 0.0, 0.1817], ["N", 0.1667, 0.3333, 0.1817], ["N", 0.3333, 0.6667, 0.1817], ["N", 0.3333, 0.1667, 0.1817], ["N", 0.5, 0.5, 0.1817], ["N", 0.6667, 0.8333, 0.1817], ["N", 0.5, 0.0, 0.1817], ["N", 0.6667, 0.3333, 0.1817], ["N", 0.8333, 0.6667, 0.1817], ["N", 0.8333, 0.1667, 0.1817], ["Ga", 0.0, 0.5, 0.2239], ["Ga", 0.1667, 0.8333, 0.2239], ["Ga", 0.0, 0.0, 0.2239], ["Ga", 0.1667, 0.3333, 0.2239], ["Ga", 0.3333, 0.6667, 0.2239], ["Ga", 0.3333, 0.1667, 0.2239], ["Ga", 0.5, 0.5, 0.2239], ["Ga", 0.6667, 0.8333, 0.2239], ["Ga", 0.5, 0.0, 0.2239], ["Ga", 0.6667, 0.3333, 0.2239], ["Ga", 0.8333, 0.6667, 0.2239], ["Ga", 0.8333, 0.1667, 0.2239], ["N", 0.1667, 0.6667, 0.2377], ["N", 0.3333, 1.0, 0.2377], ["N", 0.1667, 0.1667, 0.2377], ["N", 0.3333, 0.5, 0.2377], ["N", 0.5, 0.8333, 0.2377], ["N", 0.5, 0.3333, 0.2377], ["N", 0.6667, 0.6667, 0.2377], ["N", 0.8333, 1.0, 0.2377], ["N", 0.6667, 0.1667, 0.2377], ["N", 0.8333, 0.5, 0.2377], ["N", 0.0, 0.8333, 0.2377], ["N", 1.0, 0.3333, 0.2377], ["H", 0.3333, 1.0, 0.2596], ["H", 0.1667, 0.1667, 0.2596], ["H", 0.3333, 0.5, 0.2596], ["H", 0.5, 0.8333, 0.2596], ["H", 0.6667, 0.6667, 0.2596], ["H", 0.6667, 0.1667, 0.2596], ["H", 0.8333, 0.5, 0.2596], ["H", 0.0, 0.8333, 0.2596], ["H", 1.0, 0.3333, 0.2596], ["O", 0.987, 0.4352, 0.6432], ["O", 0.938, 0.2496, 0.7438], ["Ta", 0.688, 0.9508, 0.6733], ["O", 0.9931, 0.4627, 0.8665], ["Ta", 0.3081, 0.0512, 0.9363], ["O", 0.5602, 0.5443, 0.6465], ["O", 0.6957, 0.4385, 0.8269], ["Ta", 0.7876, 0.4463, 0.7075], ["O", 0.8462, 0.7281, 0.6412], ["O", 0.9904, 0.2665, 0.7959], ["O", 0.0042, 0.4974, 0.9613], ["O", 0.6079, 0.2656, 0.6419], ["O", 0.6664, 0.8269, 0.9626], ["O", 0.3273, 0.2417, 0.6379], ["Ta", 0.6209, 0.2453, 0.8253], ["O", 0.5193, 0.8036, 0.6918], ["O", 0.0826, 0.8401, 0.7399], ["O", 0.5266, 0.9907, 0.6483], ["O", 0.9036, 0.6714, 0.8844], ["Al", 0.2592, 0.8803, 0.7373], ["Ta", 0.5271, 0.238, 0.7484], ["O", 0.1556, 0.6395, 0.9112], ["N", 0.4226, 0.876, 0.8596], ["O", 0.3613, 0.6455, 0.8205], ["Ta", 0.7551, 0.7255, 0.8815], ["O", 0.789, 0.8451, 0.9105], ["Ta", 0.5192, 0.8034, 0.842], ["O", 0.5849, 0.6986, 0.8648], ["O", 0.8644, 0.1031, 0.6908], ["Ta", 0.9498, 0.2751, 0.6637], ["O", 0.6281, 0.9956, 0.9156], ["O", 0.199, 0.136, 0.917], ["N", 0.2097, 0.3178, 0.7532], ["N", 0.7912, 0.6355, 0.7137], ["Ta", 0.63, 0.5942, 0.7425], ["O", 0.6637, 0.3396, 0.9586], ["Ta", 0.9133, 0.2772, 0.8824], ["O", 0.5467, 0.8619, 0.7989], ["O", 0.1826, 0.5383, 0.7706], ["Ta", 0.986, 0.9088, 0.8175], ["O", 0.2438, 0.2557, 0.6953], ["O", 0.0599, 0.959, 0.6909], ["O", 0.1062, 0.0633, 0.791], ["Ta", 0.9901, 0.4219, 0.7654], ["O", 0.3089, 0.6444, 0.9605], ["Al", 0.7807, 0.1639, 0.7223], ["O", 0.2618, 0.7975, 0.704], ["Ta", 0.366, 0.6856, 0.7809], ["N", 0.8465, 0.9807, 0.7978], ["O", 0.4721, 0.0373, 0.9605], ["O", 0.3029, 0.6714, 0.6464], ["Ta", 0.3239, 0.3994, 0.7211], ["O", 0.7021, 0.5099, 0.7678], ["O", 0.2607, 0.5248, 0.7049], ["O", 0.6731, 0.8538, 0.6401], ["Ta", 0.3315, 0.698, 0.6859], ["O", 0.9108, 0.1225, 0.9087], ["O", 0.9693, 0.1922, 0.8532], ["Ta", 0.6569, 0.4997, 0.9429], ["O", 0.7022, 0.158, 0.8018], ["O", 0.6968, 0.001, 0.7434], ["Ta", 0.0531, 0.6413, 0.8795], ["O", 0.5111, 0.4974, 0.9615], ["O", 0.7809, 0.7869, 0.753], ["N", 0.1602, 0.3463, 0.9591], ["O", 0.5225, 0.2269, 0.7892], ["O", 0.7119, 0.2645, 0.7432], ["Ta", 0.7632, 0.9767, 0.9379], ["Ta", 0.6884, 0.8812, 0.7709], ["O", 0.0938, 0.3667, 0.9076], ["O", 0.9505, 0.5102, 0.7357], ["O", 0.5212, 0.5509, 0.7071], ["O", 0.7866, 0.288, 0.909], ["O", 0.7648, 0.829, 0.689], ["O", 0.6535, 0.5454, 0.9044], ["O", 0.07, 0.0016, 0.6371], ["Ta", 0.6369, 0.1557, 0.934], ["O", 0.3314, 0.0614, 0.6731], ["Al", 0.8077, 0.5474, 0.7987], ["O", 0.4559, 0.1387, 0.8468], ["Ta", 0.9455, 0.8601, 0.7213], ["N", 0.7669, 0.1289, 0.9608], ["O", 0.7628, 0.2339, 0.8522], ["Ta", 0.7179, 0.6428, 0.6705], ["N", 0.5147, 0.6725, 0.761], ["O", 0.1548, 0.9661, 0.8373], ["O", 0.1591, 0.7512, 0.8502], ["O", 0.8089, 0.6427, 0.9605], ["Ta", 0.0849, 0.198, 0.9313], ["Ta", 0.1522, 0.5109, 0.9412], ["O", 0.9721, 0.0271, 0.7384], ["O", 0.9167, 0.7309, 0.8029], ["Ta", 0.1943, 0.1155, 0.6652], ["Ta", 0.303, 0.9552, 0.8597], ["O", 0.6317, 0.0807, 0.6955], ["O", 0.8692, 0.8491, 0.851], ["N", 0.5874, 0.3026, 0.703], ["O", 0.7912, 0.5091, 0.6697], ["O", 0.7006, 0.9673, 0.8444], ["O", 0.8066, 0.1399, 0.6409], ["O", 0.8694, 0.3305, 0.6948], ["O", 0.248, 0.9414, 0.8975], ["O", 0.907, 0.4659, 0.7948], ["Ta", 0.0468, 0.1662, 0.768], ["Ta", 0.8316, 0.1254, 0.8229], ["O", 0.4844, 0.1635, 0.9155], ["O", 0.1882, 0.8918, 0.9588], ["O", 0.3251, 0.8143, 0.7639], ["O", 0.1068, 0.2662, 0.6479], ["O", 0.3846, 0.0641, 0.7378], ["Ta", 0.5301, 0.1543, 0.6738], ["O", 0.33, 0.1849, 0.9635], ["O", 0.9693, 0.0423, 0.9578], ["O", 0.4673, 0.3767, 0.7448]]}, "structure_after_r2scan": {"lattice_angstrom": [[9.567, 5.524, 0.0], [-9.567, 5.524, 0.0], [0.0, 0.0, 46.407]], "sites_fractional": [["Ga", 0.9956, 0.4908, 0.6052], ["Ga", 0.169, 0.8323, 0.5975], ["Ga", 0.008, 0.002, 0.605], ["Ga", 0.1671, 0.3304, 0.6059], ["Ga", 0.3352, 0.6666, 0.6072], ["Ga", 0.3369, 0.1693, 0.6029], ["Ga", 0.5107, 0.5036, 0.6081], ["Ga", 0.6702, 0.8337, 0.6025], ["Ga", 0.5035, 0.9981, 0.6065], ["Ga", 0.6647, 0.3265, 0.6062], ["Ga", 0.8348, 0.6699, 0.6044], ["Ga", 0.832, 0.1604, 0.601], ["N", 0.1651, 0.6612, 0.592], ["N", 0.3371, 0.9992, 0.5905], ["N", 0.1709, 0.1695, 0.5899], ["N", 0.3379, 0.5, 0.594], ["N", 0.4984, 0.8304, 0.5911], ["N", 0.5045, 0.337, 0.5912], ["N", 0.6682, 0.6667, 0.5901], ["N", 0.8403, 0.9973, 0.5896], ["N", 0.666, 0.1629, 0.59], ["N", 0.8319, 0.4984, 0.5925], ["N", 0.0031, 0.8336, 0.5899], ["N", 0.0018, 0.3299, 0.5897], ["Ga", 0.1666, 0.6638, 0.5486], ["Ga", 0.3359, 0.0018, 0.5481], ["Ga", 0.1667, 0.1676, 0.5486], ["Ga", 0.3347, 0.4997, 0.5504], ["Ga", 0.4993, 0.8331, 0.5492], ["Ga", 0.5015, 0.3354, 0.5493], ["Ga", 0.6659, 0.6659, 0.5487], ["Ga", 0.8346, 0.9994, 0.5482], ["Ga", 0.6659, 0.1663, 0.5485], ["Ga", 0.8325, 0.4992, 0.5497], ["Ga", 0.9986, 0.8337, 0.5478], ["Ga", 0.001, 0.3328, 0.5483], ["N", 0.0, 0.5, 0.5348], ["N", 0.1667, 0.8333, 0.5348], ["N", 0.0, 0.0, 0.5348], ["N", 0.1667, 0.3333, 0.5348], ["N", 0.3333, 0.6667, 0.5348], ["N", 0.3333, 0.1667, 0.5348], ["N", 0.5, 0.5, 0.5348], ["N", 0.6667, 0.8333, 0.5348], ["N", 0.5, 0.0, 0.5348], ["N", 0.6667, 0.3333, 0.5348], ["N", 0.8333, 0.6667, 0.5348], ["N", 0.8333, 0.1667, 0.5348], ["Ga", 0.0, 0.5, 0.4927], ["Ga", 0.1667, 0.8333, 0.4927], ["Ga", 0.0, 0.0, 0.4927], ["Ga", 0.1667, 0.3333, 0.4927], ["Ga", 0.3333, 0.6667, 0.4927], ["Ga", 0.3333, 0.1667, 0.4927], ["Ga", 0.5, 0.5, 0.4927], ["Ga", 0.6667, 0.8333, 0.4927], ["Ga", 0.5, 0.0, 0.4927], ["Ga", 0.6667, 0.3333, 0.4927], ["Ga", 0.8333, 0.6667, 0.4927], ["Ga", 0.8333, 0.1667, 0.4927], ["N", 0.1667, 0.6667, 0.4789], ["N", 0.3333, 1.0, 0.4789], ["N", 0.1667, 0.1667, 0.4789], ["N", 0.3333, 0.5, 0.4789], ["N", 0.5, 0.8333, 0.4789], ["N", 0.5, 0.3333, 0.4789], ["N", 0.6667, 0.6667, 0.4789], ["N", 0.8333, 1.0, 0.4789], ["N", 0.6667, 0.1667, 0.4789], ["N", 0.8333, 0.5, 0.4789], ["N", 0.0, 0.8333, 0.4789], ["N", 1.0, 0.3333, 0.4789], ["Ga", 0.1667, 0.6667, 0.4367], ["Ga", 0.3333, 1.0, 0.4367], ["Ga", 0.1667, 0.1667, 0.4367], ["Ga", 0.3333, 0.5, 0.4367], ["Ga", 0.5, 0.8333, 0.4367], ["Ga", 0.5, 0.3333, 0.4367], ["Ga", 0.6667, 0.6667, 0.4367], ["Ga", 0.8333, 1.0, 0.4367], ["Ga", 0.6667, 0.1667, 0.4367], ["Ga", 0.8333, 0.5, 0.4367], ["Ga", 0.0, 0.8333, 0.4367], ["Ga", 1.0, 0.3333, 0.4367], ["N", 0.0, 0.5, 0.4229], ["N", 0.1667, 0.8333, 0.4229], ["N", 0.0, 0.0, 0.4229], ["N", 0.1667, 0.3333, 0.4229], ["N", 0.3333, 0.6667, 0.4229], ["N", 0.3333, 0.1667, 0.4229], ["N", 0.5, 0.5, 0.4229], ["N", 0.6667, 0.8333, 0.4229], ["N", 0.5, 0.0, 0.4229], ["N", 0.6667, 0.3333, 0.4229], ["N", 0.8333, 0.6667, 0.4229], ["N", 0.8333, 0.1667, 0.4229], ["Ga", 0.0, 0.5, 0.3807], ["Ga", 0.1667, 0.8333, 0.3807], ["Ga", 0.0, 0.0, 0.3807], ["Ga", 0.1667, 0.3333, 0.3807], ["Ga", 0.3333, 0.6667, 0.3807], ["Ga", 0.3333, 0.1667, 0.3807], ["Ga", 0.5, 0.5, 0.3807], ["Ga", 0.6667, 0.8333, 0.3807], ["Ga", 0.5, 0.0, 0.3807], ["Ga", 0.6667, 0.3333, 0.3807], ["Ga", 0.8333, 0.6667, 0.3807], ["Ga", 0.8333, 0.1667, 0.3807], ["N", 0.1667, 0.6667, 0.3669], ["N", 0.3333, 1.0, 0.3669], ["N", 0.1667, 0.1667, 0.3669], ["N", 0.3333, 0.5, 0.3669], ["N", 0.5, 0.8333, 0.3669], ["N", 0.5, 0.3333, 0.3669], ["N", 0.6667, 0.6667, 0.3669], ["N", 0.8333, 1.0, 0.3669], ["N", 0.6667, 0.1667, 0.3669], ["N", 0.8333, 0.5, 0.3669], ["N", 0.0, 0.8333, 0.3669], ["N", 1.0, 0.3333, 0.3669], ["H", 0.3333, 1.0, 0.345], ["H", 0.1667, 0.1667, 0.345], ["H", 0.3333, 0.5, 0.345], ["H", 0.5, 0.8333, 0.345], ["H", 0.6667, 0.6667, 0.345], ["H", 0.6667, 0.1667, 0.345], ["H", 0.8333, 0.5, 0.345], ["H", 0.0, 0.8333, 0.345], ["H", 1.0, 0.3333, 0.345], ["Ga", 0.9999, 0.5002, 0.0007], ["Ga", 0.1684, 0.8397, 0.9976], ["Ga", 0.9966, 0.007, 0.9984], ["Ga", 0.1673, 0.3344, 0.9998], ["Ga", 0.3335, 0.6679, 0.001], ["Ga", 0.3324, 0.1682, 0.0019], ["Ga", 0.4983, 0.5009, 0.0007], ["Ga", 0.6651, 0.8329, 0.0016], ["Ga", 0.4954, 0.0037, 0.9992], ["Ga", 0.6649, 0.3322, 0.0002], ["Ga", 0.8322, 0.6682, 0.0006], ["Ga", 0.8266, 0.1652, 0.9995], ["N", 0.1658, 0.6716, 0.0132], ["N", 0.3304, 0.0004, 0.0147], ["N", 0.1636, 0.1668, 0.0139], ["N", 0.3336, 0.5007, 0.0145], ["N", 0.4988, 0.8374, 0.0131], ["N", 0.5009, 0.3355, 0.0142], ["N", 0.6656, 0.6662, 0.0145], ["N", 0.8319, 0.0014, 0.0144], ["N", 0.662, 0.1677, 0.0143], ["N", 0.8328, 0.5002, 0.0135], ["N", 0.9992, 0.8384, 0.0115], ["N", 0.997, 0.3315, 0.0136], ["Ga", 0.1666, 0.6681, 0.0554], ["Ga", 0.333, 0.9995, 0.056], ["Ga", 0.1656, 0.1665, 0.0558], ["Ga", 0.3333, 0.4997, 0.0562], ["Ga", 0.4999, 0.8345, 0.0556], ["Ga", 0.5005, 0.3337, 0.0561], ["Ga", 0.6665, 0.6664, 0.0562], ["Ga", 0.8339, 0.0007, 0.0559], ["Ga", 0.666, 0.1666, 0.0559], ["Ga", 0.8332, 0.4996, 0.0558], ["Ga", 0.0007, 0.8349, 0.0549], ["Ga", 0.9994, 0.3325, 0.0556], ["N", 0.0, 0.5, 0.0698], ["N", 0.1667, 0.8333, 0.0698], ["N", 0.0, 0.0, 0.0698], ["N", 0.1667, 0.3333, 0.0698], ["N", 0.3333, 0.6667, 0.0698], ["N", 0.3333, 0.1667, 0.0698], ["N", 0.5, 0.5, 0.0698], ["N", 0.6667, 0.8333, 0.0698], ["N", 0.5, 0.0, 0.0698], ["N", 0.6667, 0.3333, 0.0698], ["N", 0.8333, 0.6667, 0.0698], ["N", 0.8333, 0.1667, 0.0698], ["Ga", 0.0, 0.5, 0.1119], ["Ga", 0.1667, 0.8333, 0.1119], ["Ga", 0.0, 0.0, 0.1119], ["Ga", 0.1667, 0.3333, 0.1119], ["Ga", 0.3333, 0.6667, 0.1119], ["Ga", 0.3333, 0.1667, 0.1119], ["Ga", 0.5, 0.5, 0.1119], ["Ga", 0.6667, 0.8333, 0.1119], ["Ga", 0.5, 0.0, 0.1119], ["Ga", 0.6667, 0.3333, 0.1119], ["Ga", 0.8333, 0.6667, 0.1119], ["Ga", 0.8333, 0.1667, 0.1119], ["N", 0.1667, 0.6667, 0.1257], ["N", 0.3333, 1.0, 0.1257], ["N", 0.1667, 0.1667, 0.1257], ["N", 0.3333, 0.5, 0.1257], ["N", 0.5, 0.8333, 0.1257], ["N", 0.5, 0.3333, 0.1257], ["N", 0.6667, 0.6667, 0.1257], ["N", 0.8333, 1.0, 0.1257], ["N", 0.6667, 0.1667, 0.1257], ["N", 0.8333, 0.5, 0.1257], ["N", 0.0, 0.8333, 0.1257], ["N", 1.0, 0.3333, 0.1257], ["Ga", 0.1667, 0.6667, 0.1679], ["Ga", 0.3333, 1.0, 0.1679], ["Ga", 0.1667, 0.1667, 0.1679], ["Ga", 0.3333, 0.5, 0.1679], ["Ga", 0.5, 0.8333, 0.1679], ["Ga", 0.5, 0.3333, 0.1679], ["Ga", 0.6667, 0.6667, 0.1679], ["Ga", 0.8333, 1.0, 0.1679], ["Ga", 0.6667, 0.1667, 0.1679], ["Ga", 0.8333, 0.5, 0.1679], ["Ga", 0.0, 0.8333, 0.1679], ["Ga", 1.0, 0.3333, 0.1679], ["N", 0.0, 0.5, 0.1817], ["N", 0.1667, 0.8333, 0.1817], ["N", 0.0, 0.0, 0.1817], ["N", 0.1667, 0.3333, 0.1817], ["N", 0.3333, 0.6667, 0.1817], ["N", 0.3333, 0.1667, 0.1817], ["N", 0.5, 0.5, 0.1817], ["N", 0.6667, 0.8333, 0.1817], ["N", 0.5, 0.0, 0.1817], ["N", 0.6667, 0.3333, 0.1817], ["N", 0.8333, 0.6667, 0.1817], ["N", 0.8333, 0.1667, 0.1817], ["Ga", 0.0, 0.5, 0.2239], ["Ga", 0.1667, 0.8333, 0.2239], ["Ga", 0.0, 0.0, 0.2239], ["Ga", 0.1667, 0.3333, 0.2239], ["Ga", 0.3333, 0.6667, 0.2239], ["Ga", 0.3333, 0.1667, 0.2239], ["Ga", 0.5, 0.5, 0.2239], ["Ga", 0.6667, 0.8333, 0.2239], ["Ga", 0.5, 0.0, 0.2239], ["Ga", 0.6667, 0.3333, 0.2239], ["Ga", 0.8333, 0.6667, 0.2239], ["Ga", 0.8333, 0.1667, 0.2239], ["N", 0.1667, 0.6667, 0.2377], ["N", 0.3333, 1.0, 0.2377], ["N", 0.1667, 0.1667, 0.2377], ["N", 0.3333, 0.5, 0.2377], ["N", 0.5, 0.8333, 0.2377], ["N", 0.5, 0.3333, 0.2377], ["N", 0.6667, 0.6667, 0.2377], ["N", 0.8333, 1.0, 0.2377], ["N", 0.6667, 0.1667, 0.2377], ["N", 0.8333, 0.5, 0.2377], ["N", 0.0, 0.8333, 0.2377], ["N", 1.0, 0.3333, 0.2377], ["H", 0.3333, 1.0, 0.2596], ["H", 0.1667, 0.1667, 0.2596], ["H", 0.3333, 0.5, 0.2596], ["H", 0.5, 0.8333, 0.2596], ["H", 0.6667, 0.6667, 0.2596], ["H", 0.6667, 0.1667, 0.2596], ["H", 0.8333, 0.5, 0.2596], ["H", 0.0, 0.8333, 0.2596], ["H", 1.0, 0.3333, 0.2596], ["O", 0.9758, 0.4334, 0.6428], ["O", 0.957, 0.2443, 0.7441], ["Ta", 0.7195, 0.9443, 0.6762], ["O", 0.0058, 0.4826, 0.8725], ["Ta", 0.3088, 0.0392, 0.9358], ["O", 0.5644, 0.5325, 0.6468], ["O", 0.7208, 0.4434, 0.8279], ["Ta", 0.8052, 0.4392, 0.7083], ["O", 0.8438, 0.7228, 0.6419], ["O", 0.0188, 0.2627, 0.7953], ["O", 0.0212, 0.4997, 0.961], ["O", 0.6319, 0.2747, 0.6438], ["O", 0.6801, 0.8279, 0.9625], ["O", 0.3409, 0.1603, 0.6417], ["Ta", 0.6417, 0.2498, 0.826], ["O", 0.5379, 0.8038, 0.6921], ["O", 0.1075, 0.8323, 0.7438], ["O", 0.4971, 0.9923, 0.6455], ["O", 0.9379, 0.6944, 0.8886], ["Al", 0.2845, 0.8752, 0.7393], ["Ta", 0.5489, 0.235, 0.7488], ["O", 0.1948, 0.6465, 0.9122], ["N", 0.4529, 0.8869, 0.8588], ["O", 0.3893, 0.6483, 0.8213], ["Ta", 0.783, 0.7341, 0.8818], ["O", 0.8115, 0.8544, 0.9104], ["Ta", 0.5486, 0.8097, 0.8414], ["O", 0.6122, 0.7064, 0.8646], ["O", 0.8922, 0.1095, 0.6909], ["Ta", 0.9679, 0.2816, 0.6622], ["O", 0.638, 0.9923, 0.9156], ["O", 0.2016, 0.1196, 0.9159], ["N", 0.228, 0.3097, 0.7497], ["N", 0.8129, 0.6292, 0.7152], ["Ta", 0.6486, 0.5876, 0.7433], ["O", 0.666, 0.3347, 0.958], ["Ta", 0.9298, 0.292, 0.883], ["O", 0.5756, 0.8615, 0.7984], ["O", 0.2083, 0.5332, 0.7706], ["Ta", 0.0104, 0.9088, 0.8166], ["O", 0.2475, 0.2366, 0.6929], ["O", 0.0717, 0.8987, 0.6894], ["O", 0.1302, 0.0604, 0.7894], ["Ta", 0.0141, 0.4174, 0.7663], ["O", 0.326, 0.6405, 0.962], ["Al", 0.8043, 0.1647, 0.7212], ["O", 0.2775, 0.7802, 0.7074], ["Ta", 0.3894, 0.6816, 0.7816], ["N", 0.8714, 0.9842, 0.7967], ["O", 0.4758, 0.0325, 0.9603], ["O", 0.3122, 0.6701, 0.6467], ["Ta", 0.344, 0.3855, 0.7183], ["O", 0.7219, 0.506, 0.769], ["O", 0.2889, 0.5169, 0.7035], ["O", 0.6765, 0.8578, 0.6412], ["Ta", 0.3503, 0.6927, 0.6861], ["O", 0.922, 0.1309, 0.9096], ["O", 0.994, 0.2119, 0.854], ["Ta", 0.6681, 0.4998, 0.9421], ["O", 0.7291, 0.1654, 0.8028], ["O", 0.7209, 0.9967, 0.741], ["Ta", 0.0933, 0.6729, 0.883], ["O", 0.5222, 0.4974, 0.9608], ["O", 0.8028, 0.7821, 0.7536], ["N", 0.1705, 0.3411, 0.9594], ["O", 0.5496, 0.2338, 0.7898], ["O", 0.732, 0.2576, 0.7431], ["Ta", 0.7754, 0.9779, 0.9379], ["Ta", 0.7145, 0.8824, 0.7699], ["O", 0.1147, 0.3688, 0.9079], ["O", 0.9668, 0.5031, 0.7374], ["O", 0.5487, 0.5472, 0.7061], ["O", 0.7926, 0.2867, 0.9096], ["O", 0.7852, 0.8237, 0.6901], ["O", 0.674, 0.5524, 0.9038], ["O", 0.0579, 0.0218, 0.6428], ["Ta", 0.6418, 0.1504, 0.9332], ["O", 0.3466, 0.0451, 0.6865], ["Al", 0.8335, 0.5454, 0.7992], ["O", 0.4755, 0.1449, 0.8472], ["Ta", 0.9681, 0.8383, 0.7234], ["N", 0.7712, 0.1277, 0.9608], ["O", 0.7835, 0.2401, 0.8529], ["Ta", 0.723, 0.6257, 0.6719], ["N", 0.5388, 0.6694, 0.7611], ["O", 0.1792, 0.9677, 0.8365], ["O", 0.1855, 0.7528, 0.8496], ["O", 0.8175, 0.6395, 0.9607], ["Ta", 0.0985, 0.1982, 0.9303], ["Ta", 0.1714, 0.5122, 0.9415], ["O", 0.0024, 0.0183, 0.7357], ["O", 0.9401, 0.7294, 0.803], ["Ta", 0.2015, 0.0755, 0.6705], ["Ta", 0.3265, 0.956, 0.8593], ["O", 0.6542, 0.0799, 0.6924], ["O", 0.8965, 0.8543, 0.8505], ["N", 0.6061, 0.2999, 0.7041], ["O", 0.8024, 0.5051, 0.6705], ["O", 0.7306, 0.9735, 0.8437], ["O", 0.8244, 0.1383, 0.6408], ["O", 0.8937, 0.3329, 0.6954], ["O", 0.2462, 0.9098, 0.8965], ["O", 0.9332, 0.4638, 0.7958], ["Ta", 0.0666, 0.1569, 0.7659], ["Ta", 0.86, 0.1347, 0.823], ["O", 0.482, 0.1436, 0.9137], ["O", 0.1903, 0.8807, 0.9585], ["O", 0.3488, 0.8128, 0.7666], ["O", 0.1355, 0.3103, 0.6456], ["O", 0.4062, 0.0584, 0.7418], ["Ta", 0.5373, 0.1443, 0.6728], ["O", 0.3305, 0.1733, 0.9628], ["O", 0.9779, 0.0453, 0.9578], ["O", 0.4859, 0.3741, 0.7447]]}, "definitions": "The barrier for holes is the channel's valence edge less the insulator's, and that for electrons is the insulator's conduction edge less the channel's. By our own rule, the glass's valence edge passes over one filled level for every 20 anions, which in oxides usually puts it 0.2 to 0.7 eV under the highest, and with nitrogen can put it further. Its conduction edge passes over up to as many empty levels that are spread over fewer than ten atoms.", "run_times": ["r²SCAN and HSE06 on the channel's crystal (4 atoms): 11 s on 16 vCPUs (Intel Xeon).", "melt, quench and vibrations of the glass with PET-MAD, 6 runs (102 atoms): 1,990 to 2,367 s each on 4 vCPUs (AMD EPYC).", "r²SCAN relaxation of the glass in the DFT code, 6 runs (102 atoms): 331 to 698 s each on 16 vCPUs (Intel Xeon).", "levels of the glass in the DFT code, once with HSE06 and twice with dielectric-dependent PBE0, 6 runs (102 atoms): 320 to 874 s each on 16 vCPUs (Intel Xeon).", "melt and quench of the insulator on the channel with PET-MAD, 10 runs (282 atoms): 1,051 to 4,393 s each on 16 vCPUs (AMD EPYC, Intel Xeon).", "r²SCAN relaxation of the stack in the DFT code, 10 runs (372 atoms): 509 to 1,894 s each on 16 vCPUs (Intel Xeon)."]}